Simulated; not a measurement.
{"formula": "K2NpZr2S6", "space_group": "C2/m", "property": "orbital make-up of the electronic states", "method": {"name": "r²SCAN+rVV10, with Löwdin's projections of the states", "program": "our DFT code", "known_error": "In our tests on 61 crystals, our DFT code and VASP agreed within 0.05 eV on a centre and 1 point on a share nine times in ten, but another choice of orbitals often changes a share by 10 to 60% of itself, and typically moves a centre by 0.1 eV, or by 0.3 for an early metal's d and 0.7 for a metal's p."}, "notes": ["Our DFT code projects the states on free atoms' orbitals, made orthogonal by Löwdin's method, and our own script averages over energy, so counts and shares are approximate.", "A shell's centre is the mean energy of the middle 80% of its filled states, over all its element's atoms, and its marks are the means around their 10% and 90% points. Its count includes its share of the bonds, so a formally empty shell has one too.", "Energies are from the Fermi level, and states are counted down to −12 eV, or −17 for K 3p, Np 6d, Zr 4d and S 3p. A shell may have gaps between its marks, so its centre is a mean and needn't be a level. Weight in a distant band can pull a mark far out, and the centre too.", "In reality the 5f states of Np are much changed by spin–orbit coupling and by correlation, which are left out, so their figures are only a rough guide.", "Densities of states are of both spins, and are converged to about 5%, except beside narrow peaks and in dips. Those at the Fermi level are averaged over about 0.1 eV, so beside a steep edge they take in its tail.", "The empty d shell of K isn't projected on, though those of Ca, Sr and Ba are. So the other atoms' figures take in part of that weight, and can read up to about a fifth higher than they would beside one of those three.", "The rest of the states lies in shells that aren't named, such as most elements' outer s, or in no orbital, as between the atoms. Most metals' empty p shells aren't projected on, so their neighbours' counts and shares take in part of that weight.", "The d shell of Np is wide enough to take in part of the neighbours' states, so its weight in the filled states and at the Fermi level can be too high.", "The remaining notes are on the crystal's structure and ground state.", "A partly filled 5f shell has several states in r²SCAN, and a calculation can end in one that is up to 0.1 eV per atom above the lowest, with another gap and another ranking of the magnetic orders. In our tests, r²SCAN's volumes for metals with moments on uranium, plutonium or americium ran from 6% too small to 15% too large.", "The ground state's moments on neptunium are the spins alone, without the orbital moments that spin–orbit coupling brings. The real moments on neptunium, and their order, may be quite different, and in many such metals they vanish.", "r²SCAN+rVV10 can give a metal moments that are too large, or that the real one lacks, and can choose the wrong order."], "caution": "The crystal's structure or ground state is in some doubt; see the notes after the results.", "values": {"filled_shells": {"K 3p": {"electrons_per_atom": 6.0, "centre_eV": -15.09, "lower_mark_eV": -15.2, "upper_mark_eV": -14.6}, "Np 6d": {"electrons_per_atom": 2.2, "centre_eV": null, "lower_mark_eV": null, "upper_mark_eV": -2.1}, "Np 5f": {"electrons_per_atom": 4.1, "centre_eV": -1.35, "lower_mark_eV": -3.2, "upper_mark_eV": -1.0}, "Zr 4d": {"electrons_per_atom": 2.7, "centre_eV": null, "lower_mark_eV": null, "upper_mark_eV": -0.7}, "S 3p": {"electrons_per_atom": 4.7, "centre_eV": -4.05, "lower_mark_eV": -5.3, "upper_mark_eV": -2.9}}, "states_at_the_fermi_level_per_eV_per_atom": 0.39, "mean_states_per_eV_per_atom_in_ranges_from_the_fermi_level": {"−1.5 to 0 eV": 0.3, "−0.3 to 0 eV": 0.3, "0 to 0.3 eV": 0.4, "0 to 1.5 eV": 0.76}, "shares_at_the_fermi_level_percent": {"Zr 4d": 59, "Np 6d": 15, "S 3p": 15, "Np 5f": 3, "the rest": 8}, "states_at_the_fermi_level_per_eV_per_atom_of_its_element": {"Np 6d": 0.64, "Np 5f": 0.13, "Zr 4d": 1.25, "S 3p": 0.11}}, "structure": {"cell": {"a": 6.578, "b": 11.491, "c": 7.753, "beta": 106.01}, "sites": [["K", "4g", 0, 0.1631, 0], ["Np", "2c", 0, 0, 0.5], ["Zr", "4h", 0, 0.3338, 0.5], ["S", "4i", 0.2892, 0, 0.2994], ["S", "8j", 0.2395, 0.176, 0.6986]], "relaxed_in": "r²SCAN+rVV10", "starting_structure": "a calculated one from the Alexandria database"}, "ground_state": {"method": "r²SCAN+rVV10", "program": "our DFT code", "energy_above_hull_meV_per_atom": 30, "magnetic_order": "antiferromagnetic", "kind_of_order_is_decided_in_this_method": false}, "notes_on_the_results": {"notes": ["Part of Np 6d lies far down, among the s bands, which pull its lower mark down to −13.8 eV, and can pull its centre too, which comes out at −5.76 eV, so neither is given as a value.", "Part of Zr 4d lies far down, among the s bands, which pull its lower mark down to −10.4 eV, and can pull its centre too, which comes out at −4.42 eV, so neither is given as a value.", "Within 1.5 eV of the Fermi level the density of states, per eV and atom and averaged over about 0.1 eV, is highest (1.50) at +0.90 eV. It stays above half of that from +0.53 to +1.28 eV. Unaveraged, it is under 0.002, as in a gap or a very light band, from about −0.92 to −0.32 eV.", "The remaining notes are on the crystal's structure and ground state.", "The magnetic order is undecided, since the lowest states are too close to rank with confidence.", "The ground state's Fermi level lies about 0.3 eV above a gap of about 0.6 eV, with 2 electrons between them for every 22 atoms. DFT can miss strong correlation in the 5f bands of neptunium, so the real states at the Fermi level may be quite different."]}, "run_times": {"this_property": ["Our DFT code, r²SCAN+rVV10 single point with density of states (22 atoms, 120 k-points, 616-point k-mesh for the density of states, spin-polarised): 15 min on 16 vCPUs (Intel Xeon)."]}}